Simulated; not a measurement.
{"formula": "La3AgGeTe7", "space_group": "P6_3", "property": "refractive index and optical absorption", "method": {"name": "r²SCAN+rVV10 by independent particles, moved to HSE06's gap, without excitons, local fields, phonons or spin–orbit coupling", "program": "dft", "known_error": "In our tests on 54 crystals with direct gaps over 1.2 eV, it missed the refractive index measured below the gap by 3% on average, while Abbe numbers were about a quarter too high, and absorption near the edge was often only half the measured."}, "notes": ["If p, d or f levels of Te form a band edge, spin–orbit coupling mixes them, which can brighten a weak or forbidden transition, though not one that parity forbids, and can shrink the spread between polarisations. r²SCAN+rVV10 misplaces the f levels of La, so the transitions from or to them are unreliable.", "The onsets share the error of HSE06's gap. In our tests on 80 compounds of Cu or Ag, HSE06 missed the measured gap by 0.35 eV on average, and was usually too narrow.", "Coordinates of k are in the reciprocal axes of the conventional cell.", "The remaining notes are on the crystal's structure and ground state.", "r²SCAN+rVV10 puts Cu's and Ag's filled d levels too high, so such a compound's gap is typically 0.6 to 1.1 eV too narrow, and can close.", "With spin–orbit coupling a gap in r²SCAN+rVV10 is usually too narrow, so it needn't be nearer the real one than the gap without."], "caution": "Some of these results are doubtful; see the notes after them.", "values": {"refractive_index_at_long_wavelengths": 3.21, "electronic_permittivity": 10.3, "refractive_index_at_589_nm": 3.77, "refractive_index_at_589_nm_by_polarisation": {"across c": 3.8, "along c": 3.75}, "birefringence_at_long_wavelengths": 0.023, "birefringence_at_589_nm": 0.053, "abbe_number": null, "onset_of_direct_absorption_at_1_per_μm_eV": 1.59, "onset_above_band_gap_eV": 0.53, "onset_of_direct_absorption_at_10_per_μm_eV": 1.95, "direct_absorption_at_589_nm_per_μm": 15, "efficiency_of_an_ideal_solar_cell_0.5_μm_thick_by_direct_absorption_percent": 19.0}, "structure": {"cell": {"a": 11.553, "c": 6.587}, "sites": [["Ag", "2a", 0, 0, 0], ["La", "6c", 0.1305, 0.3562, 0.0337], ["Ge", "2b", "1/3", "2/3", 0.621], ["Te", "2b", "1/3", "2/3", 0.2329], ["Te", "6c", 0.0987, 0.2679, 0.5202], ["Te", "6c", 0.0965, 0.5791, 0.7795]], "relaxed_in": "r²SCAN+rVV10", "starting_structure": "a guess, made by putting other elements into another crystal's structure, and relaxing or resizing it with learned potentials"}, "ground_state": {"method": "r²SCAN+rVV10", "program": "dft", "energy_above_hull_meV_per_atom": 4, "magnetic_order": "none"}, "notes_on_the_results": {"notes": ["Every transition is moved up by 0.37 eV, which makes the least direct gap 1.19 eV, as in HSE06. The band gap in HSE06 is 1.06 eV, and without phonons nothing is absorbed between the two.", "The transition across r²SCAN+rVV10's least direct gap, at a point near k = (0, 0, 0.32), is forbidden or nearly so: its Kane energy 2|p|²/m is under 0.01 eV. The first transition at that point whose mean Kane energy is 1 eV or more lies 1.50 eV higher.", "Direct absorption that is under 1 per μm, but can still matter in a thick piece, begins at the least direct gap of 1.19 eV.", "Some polarisation reaches 1 per μm at 1.55 eV, and at 1.71 eV all of them do, a spread of 0.15 eV. By axis, it is first reached at 1.55 eV across c and 1.71 eV along c.", "Up to 8 eV, the mean ε₂, smoothed by 0.1 eV, has a peak of 14 at 4.5 eV.", "Light of 589 nm lies above the direct gap, so the index there is the real part of a complex one, which we haven't tested and which can change fast with the wavelength. The mean index doesn't rise from 656 nm to 486, where it is 3.87 and 3.87, so it has no Abbe number.", "Sunlight (AM1.5G) offers 45.4 mA/cm² above the band gap of 1.06 eV, of which a film 500 nm thick on a mirror, with no reflection at its front, absorbs 27.5 by direct transitions. With only the radiative loss of a perfect absorber with that gap, a film's efficiency would be 19.0%.", "Spin–orbit coupling, which is left out, narrows the least direct gap by 0.24 eV, and may move the onsets by as much.", "The remaining notes are on the crystal's structure and ground state.", "The ground state's band edges weren't searched for again with spin–orbit coupling, so its gap with that may be too wide."]}, "run_times": {"this_property": ["HSE06 single point with band energies (24 atoms, 16 k-points, bands at 4 k-points): 69 s on 32 vCPUs (AMD EPYC).", "HSE06 single point (24 atoms, 16 k-points): 38 s on 32 vCPUs (AMD EPYC).", "r²SCAN+rVV10 single point with independent-particle optics (24 atoms, 54 k-points, 382 bands, k·p interpolation between the k-points): 2.0 min on 16 vCPUs (AMD EPYC).", "r²SCAN+rVV10 single point with independent-particle optics (24 atoms, 54 k-points, 1 k-point for the optics, 111 empty bands): 71 s on 16 vCPUs (AMD EPYC).", "Together these used 1.8 vCPU-hours."]}}